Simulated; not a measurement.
{"series": "Capture at the levels of Ir_i in α-Al₂O₃", "what_changes": "the charge", "about": "These values are gathered from the members' own records, and the series may have further members that aren't given here. A pair of members is compared in the methods that have both. The methods disagree on it if two put it in opposite orders, each by more than any stated margin, and it's otherwise too close to tell if one is within that margin. Signs are counted likewise. A percentage is null where the mean size is within the margin. Agreement between methods doesn't show that they're right.", "quantities": [{"quantity": "the level above the valence band, in eV", "methods_and_checks": ["DFT, in supercells of 120 to 224 sites, with the screened hybrid HSE06, r²SCAN with 1/ε∞ of exact exchange (DD-r²SCAN), the middle-range hybrid HISS and plain r²SCAN. Each has its own band edges and its own curves, along the line between the two charges' minima. A small v is a vacancy. HSE06's levels passed their lab check, missing 55 measured ones, mostly in Si, Ge and GaN, by 0.13 eV on average (10% of the gap), while HISS's and r²SCAN's failed it. HSE06's differences within a host missed by 0.14 eV, nearly their own mean size, its only three in oxides were about 0.4 eV too shallow, and no gate oxide or silicon nitride was checked."], "members": [{"member": "(+2/+1)", "HSE06": 4.55, "DD-r²SCAN": 5.74, "HISS": 5.32, "r²SCAN": 3.78}, {"member": "(+1/0)", "note": "0 is never the stable charge.", "HSE06": 5.5, "DD-r²SCAN": 6.51, "HISS": 6.26, "r²SCAN": 4.61}, {"member": "(0/-1)", "note": "0 is never the stable charge. Its own record has further notes.", "HSE06": 5.13, "DD-r²SCAN": 6.35, "HISS": 5.94, "r²SCAN": 4.3}, {"member": "(-1/-2)", "note": "Its own record has further notes. The search for starts, in HSE06 or r²SCAN, met a state well under its own lowest Ir_i(-2), at this charge or another, in which the host had rearranged further or another defect had formed. That state wasn't taken as a start.", "HSE06": 7.12, "DD-r²SCAN": 8.12, "HISS": 7.8, "r²SCAN": 6.25}], "agreement": {"margin": 0.03, "all methods": {"on_each_member's_sign": {"agree": 4, "disagree": 0}, "on_each_pair's_order": {"agree": 6, "disagree": 0}}, "DD-r²SCAN against HSE06": {"on_each_member's_sign": {"agree": 4, "disagree": 0}, "on_each_pair's_order": {"agree": 6, "disagree": 0}, "mean_difference": 1.1, "mean_absolute_difference_as_percent_of_the_mean_size": 19.8, "mean_absolute_difference_in_changes_between_members_as_percent_of_their_mean_size": 10.4}, "HISS against HSE06": {"on_each_member's_sign": {"agree": 4, "disagree": 0}, "on_each_pair's_order": {"agree": 6, "disagree": 0}, "mean_difference": 0.755, "mean_absolute_difference_as_percent_of_the_mean_size": 13.5, "mean_absolute_difference_in_changes_between_members_as_percent_of_their_mean_size": 5.0}, "r²SCAN against HSE06": {"on_each_member's_sign": {"agree": 4, "disagree": 0}, "on_each_pair's_order": {"agree": 6, "disagree": 0}, "mean_difference": -0.84, "mean_absolute_difference_as_percent_of_the_mean_size": 15.1, "mean_absolute_difference_in_changes_between_members_as_percent_of_their_mean_size": 5.0}}}, {"quantity": "the mean of the two charges' relaxation energies, in eV", "methods_and_checks": ["DFT, in supercells of 120 to 224 sites, with the screened hybrid HSE06, r²SCAN with 1/ε∞ of exact exchange (DD-r²SCAN), the middle-range hybrid HISS and plain r²SCAN. Each has its own band edges and its own curves, along the line between the two charges' minima. A small v is a vacancy. These missed their lab check: 20 in HSE06, mostly in GaN, were too large by 0.17 eV on average (53% of their mean), as an offset and not a factor, though changes within a host were good to 28%."], "members": [{"member": "(+2/+1)", "HSE06": 1.92, "DD-r²SCAN": 2.04, "HISS": 2.05, "r²SCAN": 1.89}, {"member": "(+1/0)", "note": "0 is never the stable charge.", "DD-r²SCAN": 2.24, "HISS": 2.24, "r²SCAN": 2.02}, {"member": "(0/-1)", "note": "0 is never the stable charge. Its own record has further notes.", "HSE06": 1.64, "DD-r²SCAN": 1.81, "HISS": 1.8, "r²SCAN": 1.61}, {"member": "(-1/-2)", "note": "Its own record has further notes. HSE06's, DD-r²SCAN's, HISS's and r²SCAN's rest on an extended curve.", "DD-r²SCAN": 2.81, "HISS": 2.91}]}, {"quantity": "the classical barrier to capturing an electron, in eV, where the level is in the gap and the curves give one under 2.5", "methods_and_checks": ["DFT, in supercells of 120 to 224 sites, with the screened hybrid HSE06, r²SCAN with 1/ε∞ of exact exchange (DD-r²SCAN), the middle-range hybrid HISS and plain r²SCAN. Each has its own band edges and its own curves, along the line between the two charges' minima. A small v is a vacancy. These missed their lab check: half of 16 in HSE06 were 0.12 to 2.3 eV where the measured activation energy is under 0.09, so a high one doesn't show that the real capture is slow."], "members": [{"member": "(+2/+1)"}, {"member": "(+1/0)", "note": "0 is never the stable charge. HSE06's, DD-r²SCAN's and r²SCAN's rest on an extended curve.", "HSE06": 0.04, "r²SCAN": 0.04}, {"member": "(0/-1)", "note": "0 is never the stable charge. Its own record has further notes."}, {"member": "(-1/-2)", "note": "Its own record has further notes."}]}, {"quantity": "the classical barrier to capturing a hole, in eV, where the level is in the gap and the curves give one under 2.5", "methods_and_checks": ["DFT, in supercells of 120 to 224 sites, with the screened hybrid HSE06, r²SCAN with 1/ε∞ of exact exchange (DD-r²SCAN), the middle-range hybrid HISS and plain r²SCAN. Each has its own band edges and its own curves, along the line between the two charges' minima. A small v is a vacancy. These missed their lab check: half of 16 in HSE06 were 0.12 to 2.3 eV where the measured activation energy is under 0.09, so a high one doesn't show that the real capture is slow."], "members": [{"member": "(+2/+1)", "note": "HSE06's and HISS's rest on an extended curve."}, {"member": "(+1/0)", "note": "0 is never the stable charge."}, {"member": "(0/-1)", "note": "0 is never the stable charge. Its own record has further notes. HSE06's is over 2.5. r²SCAN's rests on an extended curve."}, {"member": "(-1/-2)", "note": "Its own record has further notes. HSE06's is over 2.5."}]}]}